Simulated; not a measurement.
{"formula": "CaCrSi4O10", "space_group": "P4/ncc", "property": "vacancy", "of": {"defect": "Ca vacancy", "charge": 0}, "method": {"name": "r²SCAN+U (U = 1 eV on Cr) supercell, relaxed in a fixed cell", "program": "dft", "known_error": ""}, "notes": ["It is in an antiferromagnetic supercell of 128 atoms that repeats every 10.4 Å.", "In the compound the chemical potential of Ca is at most its element's, and wherever it is lower, the vacancy costs less by as much.", "Only the neutral defect was calculated, though in a crystal with a gap a charged one may cost less.", "The remaining notes are on the crystal's structure and ground state.", "In our tests on oxides, the gap in r²SCAN with a U missed measured ones by 0.5 eV on average, and was about as often too wide as too narrow.", "r²SCAN+U can choose the wrong magnetic order, or give one to a crystal that really has none."], "caution": "The crystal's structure or ground state is in some doubt; see the notes after the results.", "structure": {"origin_choice": 2, "cell": {"a": 7.389, "c": 15.155}, "sites": [["Ca", "4b", 0.75, 0.25, 0], ["Cr", "4c", 0.25, 0.25, 0.0795], ["Si", "16g", 0.0022, 0.0781, 0.3526], ["O", "8f", 0.5428, 0.4572, 0.25], ["O", "16g", 0.0004, 0.1457, 0.0815], ["O", "16g", 0.0004, 0.2043, 0.8729]], "relaxed_in": "r²SCAN+U (U = 1 eV on Cr)", "starting_structure": "a measured one from the Crystallography Open Database"}, "values": {"formation_energy_with_its_atom_put_in_its_element_eV": 7.85, "element_as": "fcc Ca (space group Fm-3m)", "change_of_net_moment_muB": 0.0}, "ground_state": {"method": "r²SCAN+U", "program": "dft", "energy_above_hull_meV_per_atom": 24, "magnetic_order": "antiferromagnetic", "kind_of_order_is_decided_in_this_method": false}, "notes_on_the_results": {"notes": ["Relaxing moves the nearest atoms: 8 O by 0.06 to 0.35 Å outwards.", "The crystal's gap in r²SCAN+U is 3.33 eV, and the vacancy leaves 2.0 empty states about 0.2 eV above the valence band. Its filled levels lie up to about 0.2 eV above the valence band.", "If Ca's charge in the crystal is +2, as was assumed, its vacancy leaves two holes. A U can hold them on single atoms, so relaxations were started with them on chosen atoms, and with none chosen. In the lowest, they go partly to 4 Cr at 3.9 Å from the empty site. The moment within those atoms' spheres is 2.6 μB, against 3.0 in the crystal. Every start ended in that state. No start put a lone hole on a single anion. Other placements may be lower.", "A learned potential (PET-OMat) gave DFT its first guess, and found no other low minimum by pushing the atoms around this vacancy. Two further starting structures for DFT had a new bond between two of the vacancy's anions. Those gave no clearly lower form.", "The remaining notes are on the crystal's structure and ground state.", "The lowest calculated mixture of competing phases rests on the fitted energy of Cr, with which that metal's compounds are usually off by 0.1 eV for each of its atoms, and seldom by over 0.3. Alloys and other metal-rich compounds of Cr are left out in r²SCAN+U, and one of them might lower the mixture.", "The magnetic order is undecided, since the lowest states are too close to rank with confidence.", "The gap depends on the order: in r²SCAN+U and on the same k-points, another state, with a net moment of 2.0 μB per formula unit, has a gap that is 0.14 eV narrower."]}, "run_times": {"this_property": ["The learned potential PET-OMat, relaxations of a supercell with a vacancy (127 atoms, 1 defect position): 5.8 min on 16 vCPUs (Intel Xeon).", "r²SCAN+U relaxation in a fixed cell, 10 runs (4 k-points, spin-polarised): from 1.7 min (128 atoms, 7 steps) to 6.8 min (127 atoms, 14 steps) on 16 vCPUs (Intel Xeon), summing to 49 min.", "r²SCAN+U single point, 3 runs (spin-polarised): from 21 s (64 atoms, 8 k-points) to 5.7 min (127 atoms, 18 k-points) on 16 vCPUs (Intel Xeon), summing to 7.1 min.", "Together these used 16 vCPU-hours.", "Its runs, timed or not, include those on the perfect crystal, but not any shared ones behind its element's energy."]}}